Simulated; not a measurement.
{"formula": "Ag5Au", "space_group": "Amm2", "property": "electric field gradients and quadrupole couplings", "method": {"name": "r²SCAN", "program": "dft", "known_error": "These runs use's own PAW data, which differ from the ground state's."}, "notes": ["The gradients are for atoms at rest. Vzz is the tensor's principal value of largest size. A coupling is the size of eQVzz/h, for the isotope's tabulated quadrupole moment Q (Stone, IAEA, INDC(NDS)-0833, 2021). A site's number counts its element's sites in the structure's order.", "Spin–orbit coupling is left out, which can move the gradients at and beside Au. In our tests it moved some heavy elements' by next to nothing, and Bi's in Bi₂Se₃ by over half."], "caution": "Some of these results are doubtful; see the notes after them.", "structure": {"cell": {"a": 4.773, "b": 2.896, "c": 15.069}, "sites": [["Ag", "2a", 0, 0, 0], ["Ag", "2a", 0, 0, 0.333], ["Ag", "2a", 0, 0, 0.6657], ["Ag", "2b", 0.5, 0, 0.1099], ["Ag", "2b", 0.5, 0, 0.444], ["Au", "2b", 0.5, 0, 0.7769]], "relaxed_in": "r²SCAN", "starting_structure": "a calculated one from the Alexandria database"}, "values": {"sites": {"Ag1": {"Vzz_1e21_V_per_m2": 0.4, "asymmetry": 0.75}, "Ag2": {"Vzz_1e21_V_per_m2": -2.43, "asymmetry": 0.34}, "Ag3": {"Vzz_1e21_V_per_m2": 1.47, "asymmetry": 0.8}, "Ag4": {"Vzz_1e21_V_per_m2": -1.45, "asymmetry": 0.47}, "Ag5": {"Vzz_1e21_V_per_m2": -1.67, "asymmetry": 0.23}, "Au": {"Vzz_1e21_V_per_m2": -5.41, "asymmetry": 0.1, "Vzz_axis": "along b (towards a neighbouring Au)", "isotope": "197Au", "quadrupole_coupling_size_MHz": 71.6, "highest_NQR_line_MHz": 35.8}}}, "ground_state": {"method": "r²SCAN", "program": "dft", "energy_above_hull_meV_per_atom": 14, "magnetic_order": "none"}, "notes_on_the_results": {"notes": ["At Au, a coarser mesh of k-points changes the gradient by 6%.", "By Löwdin's projections in the DFT code, Au's d orbitals hold 9.80 electrons, and dxy + dx²−y² − (dxz + dyz)/2 − dz² is +0.01, with z along the axis of Vzz. These counts move charge from anions to cations, so they compare only between sites with like neighbours, and to about 0.03 electron. A positive imbalance makes Vzz more positive, but uneven p orbitals, which aren't counted, often outweigh it.", "The gradient at Au is less sure than the known error says. Those of linear gold(I) were 11 to 38% too small, and those of square-planar gold(III) up to 1.9 mm/s off, most of all where the measured one is near zero.", "At Ag1, Ag2, Ag3, Ag4 and Ag5, a coarser mesh of k-points may change the gradient by up to a quarter, or by 0.04 × 10²¹ V/m² where it is small.", "Where the asymmetry is near 1, Vzz's sign and axis say little.", "The remaining notes are on the crystal's structure and ground state.", "Another structure of this formula, one from Alexandria in space group Cmmm, lies 10 meV per atom below the crystal."]}, "run_times": {"this_property": ["r²SCAN single point with electric field gradients (6 atoms, 3,840 k-points): 48 s on 4 vCPUs (AMD EPYC).", "r²SCAN single point with electric field gradients on a coarser k-mesh as a check (6 atoms, 1,800 k-points): 98 s on 4 vCPUs (Intel Xeon).", "r²SCAN single point (6 atoms, 972 k-points): 47 s on 4 vCPUs (Intel Xeon).", "Together these used 13 vCPU-minutes."]}}